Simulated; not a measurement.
{"formula": "Mg3Sb2", "space_group": "Ia-3", "property": "band gap", "method": {"name": "HSE06, without phonons or spin–orbit coupling, but for the values that name the coupling", "program": "dft", "known_error": "In our tests on 150 semiconductors to which it gave 1 to 4 eV, HSE06 missed the measured gap by 0.3 eV on average, and was up to about 1 eV too narrow in ionic ones."}, "notes": ["The change that spin–orbit coupling makes to the gap is from HSE06 made self-consistent with it.", "HSE06's band edges weren't searched for again with the coupling, so its gap with that may really be narrower.", "In our tests on 16 gaps under 4 eV, HSE06 with the coupling was 0.2 eV narrower than measured on average, and it can be 1 eV narrower in an ionic crystal."], "caution": "The crystal's structure or ground state is in some doubt; see the notes after the results.", "structure": {"cell": {"a": 13.268}, "sites": [["Mg", "48e", 0.1099, 0.1334, 0.6279], ["Sb", "8a", 0, 0, 0], ["Sb", "24d", 0.2662, 0, 0.25]], "relaxed_in": "r²SCAN+rVV10", "starting_structure": "a calculated one from the Materials Project"}, "values": {"band_gap_eV": 1.77, "gap_type": "direct", "valence_top_at": "Γ", "conduction_bottom_at": "Γ", "least_direct_gap_eV": 1.77, "band_gap_with_spin_orbit_eV": 1.55, "least_direct_gap_with_spin_orbit_eV": 1.55}, "measured": ["Measured on Mg3Sb2 (hexagonal, P-3m1): band gap 0.82 eV.", "Measured on Mg3Sb2 (P-3m1): band gap 0.82 eV (0 K)."], "ground_state": {"method": "r²SCAN+rVV10", "program": "dft", "energy_above_hull_meV_per_atom": 0, "band_gap_eV": 1.56, "band_gap_with_spin_orbit_eV": 1.36, "magnetic_order": "none"}, "notes_on_the_results": {"notes": ["The remaining notes are on the crystal's structure and ground state.", "The ground state's band edges weren't searched for again with spin–orbit coupling, so its gap with that may be too wide."]}, "run_times": {"this_property": ["HSE06 single point with band energies (40 atoms, 2×2×2 k-mesh, bands at 1 k-point): 37 s on 32 vCPUs (Intel Xeon).", "HSE06 single point (40 atoms, 2×2×2 k-mesh): 29 s on 32 vCPUs (Intel Xeon).", "HSE06+SOC single point (40 atoms, 2×2×2 k-mesh): 3.6 min on 32 vCPUs (Intel Xeon).", "Together these used 2.5 vCPU-hours."]}}